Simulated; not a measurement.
{"formula": "Ti2Ni2GaSb", "space_group": "I-42d", "property": "point defect", "of": {"defect": "As on Sb's site"}, "method": {"name": "HSE06 supercell at one k-point, with the atoms held where r²SCAN left them after a search in PBEsol, and corrected for its size", "program": "VASP 6.6.1, with our DFT code for the band gap and the permittivities, and pydefect 0.10.1 for the correction"}, "notes": ["Charges from +2 to −2 were calculated, in a supercell of 60 atoms whose images lie 10.8 Å apart. There, at one mean-value k-point, away from Γ, VASP relaxed 15 defect structures with PBEsol, and then, with r²SCAN, the best at each charge that the defect held. A relaxation stops, often at its first step in the second functional, once it is predicted to gain under 4 meV more in the first or 8 meV in the second, and that gain is counted. One that runs out of steps may have up to 50 meV left. The size correction (after Kumagai and Oba) uses a static permittivity of 28 to 29 by axis.", "VASP then ran HSE06 on one of the defect's structures and on the perfect cell, with the atoms held. Those are the states that were stable in r²SCAN or might become so, and the hybrid hasn't tested any other charge. The valence-band top is the perfect cell's highest level, moved by r²SCAN's step from its k-point to the true top, and the gap of 0.7 eV is HSE06's by our DFT code. These values leave out spin–orbit coupling, which hardly changes the ground state's gap.", "An electron that might trap itself beside it wasn't sought. Only the nearest neighbours are listed, so longer bonds may be left out.", "The remaining notes are on the crystal's structure and ground state.", "In an intermetallic compound, boride, carbide or silicide of a transition metal, the gap in r²SCAN can be too wide as well as too narrow."], "structure": {"cell": {"a": 5.783, "c": 11.537}, "sites": [["Ti", "8c", 0, 0, 0.2422], ["Ni", "8d", 0.2453, 0.25, 0.125], ["Ga", "4a", 0, 0, 0], ["Sb", "4b", 0, 0, 0.5]], "relaxed_in": "r²SCAN", "starting_structure": "a calculated one from the Open Quantum Materials Database"}, "values": {"host_band_gap_eV": 0.71, "stable_charges": [0], "transition_levels": []}, "ground_state": {"method": "r²SCAN", "program": "our DFT code", "energy_above_hull_meV_per_atom": 0, "magnetic_order": "none"}, "notes_on_the_results": {"notes": ["The defect is neutral at every Fermi level, with no level found in the gap. No positive state was found to be stable in the gap. No negative state was found to be stable in the gap.", "Counting from the valence-band top, the study from r²SCAN's energies, in the same gap, has no level in the gap.", "At a charge of 0, it has 4 Ni at 2.44 Å and 6 Ti at 2.83 to 2.93 Å, where Sb had 4 Ni at 2.52 Å and 6 Ti at 2.89 to 2.97 Å."], "on_the_method": {"known_error": "This sort of defect wasn't checked systematically, but donors' levels deeper than 0.1 eV were 0.3 eV from measured ones on average, and anion vacancies' 0.5 eV."}}, "run_times": {"this_property": ["Our DFT code, r²SCAN single point (12 atoms, 75 k-points): 10 s on 4 vCPUs (AMD EPYC).", "Our DFT code, HSE06 single point with band energies (12 atoms, 75 k-points, bands at 2 k-points): 1.9 min on 16 vCPUs (AMD EPYC).", "Our DFT code, r²SCAN single point with band energies (12 atoms, 5×5×5 k-mesh, bands at 4 k-points): 13 s on 4 vCPUs (AMD EPYC).", "Our DFT code, r²SCAN DFPT Γ-point phonons, permittivity and Born charges with their ground state (12 atoms, 200 k-points, further k-points of its own for the field's response): 89 s on 16 vCPUs (AMD EPYC).", "pydefect, finite-size charge corrections, 12 runs: 2 s each on 4 vCPUs (AMD EPYC), summing to 24 s.", "Its runs, timed or not, include those on the perfect crystal, and the semilocal search for the defect's structures."]}}